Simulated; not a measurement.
{"formula": "TaRhPt2", "space_group": "P4/mmm", "property": "orbital make-up of the electronic states", "method": {"name": "r²SCAN, with Löwdin's projections of the states", "program": "our DFT code", "known_error": "In our tests on 61 crystals, our DFT code and VASP agreed within 0.05 eV on a centre and 1 point on a share nine times in ten, but another choice of orbitals often changes a share by 10 to 60% of itself, and typically moves a centre by 0.1 eV, or by 0.3 for an early metal's d and 0.7 for a metal's p."}, "notes": ["Our DFT code projects the states on free atoms' orbitals, made orthogonal by Löwdin's method, and our own script averages over energy, so counts and shares are approximate.", "A shell's centre is the mean energy of the middle 80% of its filled states, over all its element's atoms, and its marks are the means around their 10% and 90% points. Its count includes its share of the bonds, so a formally empty shell has one too.", "Energies are from the Fermi level, and states are counted down to −12 eV, or −17 for Ta 5d. A shell may have gaps between its marks, so its centre is a mean and needn't be a level. Weight in a distant band can pull a mark far out, and the centre too.", "Densities of states are of both spins, and are converged to about 5%, except beside narrow peaks and in dips. Those at the Fermi level are averaged over about 0.1 eV, so beside a steep edge they take in its tail.", "The rest of the states lies in shells that aren't named, such as most elements' outer s, or in no orbital, as between the atoms. Most metals' empty p shells aren't projected on, so their neighbours' counts and shares take in part of that weight.", "These states are calculated without spin–orbit coupling, which would split Pt 5d and Ta 5d."], "structure": {"cell": {"a": 3.894, "c": 4.008}, "sites": [["Ta", "1a", 0, 0, 0], ["Rh", "1c", 0.5, 0.5, 0], ["Pt", "2e", 0, 0.5, 0.5]], "relaxed_in": "r²SCAN", "starting_structure": "a calculated one from the Alexandria database"}, "values": {"filled_shells": {"Ta 5d": {"electrons_per_atom": 3.7, "centre_eV": -4.36, "lower_mark_eV": -7.0, "upper_mark_eV": -1.8}, "Rh 4d": {"electrons_per_atom": 8.3, "centre_eV": -3.35, "lower_mark_eV": -6.2, "upper_mark_eV": -1.2}, "Pt 5d": {"electrons_per_atom": 8.9, "centre_eV": -4.54, "lower_mark_eV": -6.7, "upper_mark_eV": -1.8}}, "states_at_the_fermi_level_per_eV_per_atom": 0.19, "mean_states_per_eV_per_atom_in_ranges_from_the_fermi_level": {"−1.5 to 0 eV": 0.45, "−0.3 to 0 eV": 0.2, "0 to 0.3 eV": 0.28, "0 to 1.5 eV": 1.15}, "shares_at_the_fermi_level_percent": {"Ta 5d": 35, "Pt 5d": 26, "Rh 4d": 26, "the rest": 12}, "states_at_the_fermi_level_per_eV_per_atom_of_its_element": {"Ta 5d": 0.27, "Rh 4d": 0.2, "Pt 5d": 0.099}}, "ground_state": {"method": "r²SCAN", "program": "our DFT code", "energy_above_hull_meV_per_atom": 28, "magnetic_order": "none"}, "notes_on_the_results": {"notes": ["Within 1.5 eV of the Fermi level the density of states, per eV and atom and averaged over about 0.1 eV, is highest (1.63) at +0.60 eV. Within 1.5 eV of the Fermi level it is lowest (0.17) at −0.05 eV.", "The remaining notes are on the crystal's structure and ground state.", "The crystal lies 28 meV per atom above another structure of this formula, one from our own calculations in space group Cmcm."]}, "run_times": {"this_property": ["Our DFT code, r²SCAN single point with density of states (4 atoms, 9×9×9 k-mesh, 4,624-point k-mesh for the density of states): 28 s on 4 vCPUs (Intel Xeon)."]}}